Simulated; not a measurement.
{"series": "the passivants of one O vacancy (at O213, a vacancy of O) in a stack of amorphous HfO₂ on amorphous InGa₃Zn₂O₈, by the passivant", "what_changes": "the passivant", "about": "These values are gathered from the members' own records, and the series may have further members that aren't given here. A pair of members is compared in the methods that have both. The methods disagree on it if two put it in opposite orders, each by more than any stated margin, and it's otherwise too close to tell if one is within that margin. Signs are counted likewise. A percentage is null where the mean size is within the margin. Agreement between methods doesn't show that they're right.", "quantities": [{"quantity": "the binding energy against the free atoms or radicals, in eV, with the Fermi level at mid-gap in amorphous InGa₃Zn₂O₈", "methods_and_checks": ["Plane-wave PAW DFT, with waves that fade out about a cutoff of 510 eV and end at 561, the one k-point (¼, ¼, ¼) and 0.01 eV of Gaussian smearing. The meta-GGA r²SCAN and the screened hybrid HSE06 each relaxed all the atoms, at a fixed lattice. The learned potential PET-MAD proposed the forms. Each defect is in its lowest held charge, and a group such as OH is whole unless a note says otherwise. A layer's band edges are calculated apart, in the same functional on a k-mesh, and lined up by the potential at its inner atoms. They are the bulk material's, and lack a thin layer's confinement, though a monolayer's are those of the lone sheet. A crystal's have r²SCAN's shift from spin–orbit coupling, which nothing else has, and a glass's lie in the tails of its bands. Against 10 measured activation energies of H₂'s reaction with dangling bonds and of the H's loss, with zero-point terms, HSE06 was 0.35 eV off on average (16% of their size). That missed our marks, but beat predicting no change between like cases. The others' mean misses were: HISS 0.36 eV (17%), r²SCAN 0.39 eV (18%). At the Si and Ge of a channel, its barriers counted from H₂ in the gas were on average 0.33 eV too low (21%), and its energies to free an H atom 0.48 eV too high (18%). Some of the measured barriers count from H₂ dissolved in the oxide, which could move that first error by 0.1 eV (6%) either way. Those are all in Si, SiGe, SiC or SiO₂, and no other material's, passivant's or step's energy was checked. r²SCAN's anharmonic X–H stretches were on average 2.6% from 12 measured ones, some of them on free surfaces. That failed our check, as it did no better between like cases than predicting no change. Against 10 measured levels of dangling bonds at Si and SiC under SiO₂, HSE06 was 0.58 eV off on average (28% of the gap). That failed our check, as it did no better between like cases than predicting no change. On Si its +1/0 levels were on average 0.31 eV too low (28%), and its 0/−1 levels 0.13 eV too high (12%). On SiC those of a C adatom over a second-layer C, which may not be the measured centre, were 2.01 eV too high (62%). Against 46 measured levels of main-group defects in bulk crystals, placed in the middle of such stacks' channels, HSE06 gave a value for 43, and was 0.13 eV off on average (7% of the gap). That missed our marks, but beat predicting no change between like cases. Against 24 measured levels of transition metals placed likewise, HSE06 was 0.18 eV off on average (13% of the gap). That passed our check. Against 9 measured levels in insulators, which are less surely assigned, HSE06 gave a value for 7, and was 0.54 eV off on average (8% of the insulator's calculated gap), mostly too low. That missed our marks, but beat predicting no change between like cases. Against 36 measured valence offsets at insulators, HSE06 was 0.73 eV off on average (36% of their size), mostly too low. That missed our marks, but beat predicting no change between like cases. HSE06's isotropic hyperfine couplings were a median of 22% from 9 measured ones. That missed our marks, but beat predicting no change between like cases."], "members": [{"member": "2 F", "note": "At mid-gap HSE06 has the charge +2 when bare, and 0 with the passivant. Bare: In HSE06's charge +2 and 0 the atoms that have moved or rebonded reach nearly or right across the cell, so that form may need its own periodic images. Bare: In HSE06 these atoms have left their sites in the clean stack, by up to 1.8 Å: in charge +2 and +1, Zn51 and O114; in charge 0, Ga33, Zn51 and O114. The energies and levels of such a charge include that rearrangement. ", "HSE06": 5.0}, {"member": "2 H", "note": "At mid-gap HSE06 has the charge +2 when bare, and +4 with the passivant. In HSE06's charge +4 the passivant has left the vacancy's neighbours, and bonds only to O114 and O85. That charge's energies and levels are those of the open vacancy with the passivant beside it. In HSE06's charge +3 the passivant has left the vacancy's neighbours, and bonds only to O85 and O251. The stack's own O114 lies within 1.2 Å of the vacant site, so that charge's energies and levels aren't those of an open vacancy. In HSE06's charge +2 the added atoms are a molecule, H₂, with no bond to the stack. So they don't passivate it, and their binding energy is that molecule's own bond, less the cost of its place there. In HSE06's charge 0 the added atoms are a molecule, H₂, with no bond to the stack. So they don't passivate it, and their binding energy is that molecule's own bond, less the cost of its place there. This site's other passivants may count from the higher form, so their energies needn't compare with these. Bare: In HSE06 these atoms have left their sites in the clean stack, by up to 3.3 Å: in charge +2, Zn42, Zn51, Zn60 and O114; in charge +1, Zn51 and O114; in charge 0, Ga33, Zn51 and O114. The energies and levels of such a charge include that rearrangement. Bare: In HSE06's charge +2 the stack has rebonded well beyond the defect, and an atom over 5 Å away has moved by over 1 Å. Its energy and levels include that rearrangement. With the passivant: In HSE06 these atoms have left their sites in the clean stack, by up to 3.4 Å: in charge +4, Zn42, Zn60 and O114; in charge +3, Zn42, Zn51 and O114; in charge +2, Zn42, Zn51, Zn60 and O114; in charge +1, O114; in charge 0, Ga33, Zn51 and O114. The energies and levels of such a charge include that rearrangement. With the passivant: In HSE06's charge +4, +3 and +2 the stack has rebonded well beyond the defect, and an atom over 5 Å away has moved by over 1 Å. Its energy and levels include that rearrangement.", "HSE06": 8.19, "HISS": 8.4, "r²SCAN": 7.59}, {"member": "F", "note": "At mid-gap HSE06 has the charge +2 when bare, and +1 with the passivant. Bare: In HSE06's charge +2 and 0 the atoms that have moved or rebonded reach nearly or right across the cell, so that form may need its own periodic images. Bare: In HSE06 these atoms have left their sites in the clean stack, by up to 1.8 Å: in charge +2 and +1, Zn51 and O114; in charge 0, Ga33, Zn51 and O114. The energies and levels of such a charge include that rearrangement. With the passivant: In HSE06 these atoms have left their sites in the clean stack, by up to 1.6 Å: in charge +1, Zn42. The energies and levels of such a charge include that rearrangement. With the passivant: In HSE06's charge +1 the stack has rebonded well beyond the defect, and an atom over 5 Å away has moved by over 1 Å. Its energy and levels include that rearrangement."}, {"member": "H", "note": "At mid-gap HSE06 has the charge +2 when bare, and +3 with the passivant. Bare: In HSE06's charge +2 and 0 the atoms that have moved or rebonded reach nearly or right across the cell, so that form may need its own periodic images. In HSE06's charge +3 the passivant has left the vacancy's neighbours, and bonds only to O136. The stack's own O114 lies within 1.2 Å of the vacant site, so that charge's energies and levels aren't those of an open vacancy. In HSE06's charge +2 the passivant has left the vacancy's neighbours, and bonds only to O114. That charge's energies and levels are those of the open vacancy with the passivant beside it. In HSE06's charge +1 the passivant has left the vacancy's neighbours, and bonds only to O114. That charge's energies and levels are those of the open vacancy with the passivant beside it. Bare: In HSE06 these atoms have left their sites in the clean stack, by up to 1.8 Å: in charge +2 and +1, Zn51 and O114; in charge 0, Ga33, Zn51 and O114. The energies and levels of such a charge include that rearrangement. With the passivant: In HSE06 these atoms have left their sites in the clean stack, by up to 2.1 Å: in charge +3, Zn51 and O114; in charge +2 and +1, Ga33, Zn51 and O114. The energies and levels of such a charge include that rearrangement. With the passivant: In charge +2 the atoms ended in different forms in HSE06 and r²SCAN, so part of their difference is one of structure. With the passivant: In HSE06's charge +3 the stack has rebonded well beyond the defect, and an atom over 5 Å away has moved by over 1 Å. Its energy and levels include that rearrangement."}, {"member": "N", "note": "At mid-gap HSE06 has the charge +2 when bare, and +5 with the passivant. Bare: In HSE06's charge +2 and 0 the atoms that have moved or rebonded reach nearly or right across the cell, so that form may need its own periodic images. In HSE06's charge +5 the passivant has left the vacancy's neighbours, and bonds only to O114 and O229. That charge's energies and levels are those of the open vacancy with the passivant beside it. In HSE06's charge +4 the passivant has left the vacancy's neighbours, and bonds only to O114. The vacancy has itself moved or spread, so that charge's energies and levels include a rearrangement, which the bare defect's may lack. In HSE06's charge +3 the passivated vacancy has moved or spread, by the test that the bare one has. Such a charge's energies and levels include that rearrangement. Bare: In HSE06 these atoms have left their sites in the clean stack, by up to 1.8 Å: in charge +2 and +1, Zn51 and O114; in charge 0, Ga33, Zn51 and O114. The energies and levels of such a charge include that rearrangement. With the passivant: In r²SCAN charge +3 lies 0.17 eV lower, by its relaxation alone, once the defect has moved to a site nearby, which isn't counted here. With the passivant: In HSE06 these atoms have left their sites in the clean stack, by up to 3.3 Å: in charge +5, Zn42, Zn51, O114, Hf161 and O257; in charge +4, Zn42, O114 and Hf161; in charge +3 and +2, Zn42, Zn51, Zn60, O114, Hf161 and O257; in charge +1, Zn51 and O114. The energies and levels of such a charge include that rearrangement. With the passivant: In HSE06's charge +5, +4, +3 and +2 the stack has rebonded well beyond the defect, and an atom over 5 Å away has moved by over 1 Å. Its energy and levels include that rearrangement. "}]}, {"quantity": "the energy that passivation takes up, in eV, with atoms exchanged with their elements and the Fermi level at mid-gap in amorphous InGa₃Zn₂O₈", "methods_and_checks": ["Plane-wave PAW DFT, with waves that fade out about a cutoff of 510 eV and end at 561, the one k-point (¼, ¼, ¼) and 0.01 eV of Gaussian smearing. The meta-GGA r²SCAN and the screened hybrid HSE06 each relaxed all the atoms, at a fixed lattice. The learned potential PET-MAD proposed the forms. Each defect is in its lowest held charge, and a group such as OH is whole unless a note says otherwise. A layer's band edges are calculated apart, in the same functional on a k-mesh, and lined up by the potential at its inner atoms. They are the bulk material's, and lack a thin layer's confinement, though a monolayer's are those of the lone sheet. A crystal's have r²SCAN's shift from spin–orbit coupling, which nothing else has, and a glass's lie in the tails of its bands. Against 10 measured activation energies of H₂'s reaction with dangling bonds and of the H's loss, with zero-point terms, HSE06 was 0.35 eV off on average (16% of their size). That missed our marks, but beat predicting no change between like cases. The others' mean misses were: HISS 0.36 eV (17%), r²SCAN 0.39 eV (18%). At the Si and Ge of a channel, its barriers counted from H₂ in the gas were on average 0.33 eV too low (21%), and its energies to free an H atom 0.48 eV too high (18%). Some of the measured barriers count from H₂ dissolved in the oxide, which could move that first error by 0.1 eV (6%) either way. Those are all in Si, SiGe, SiC or SiO₂, and no other material's, passivant's or step's energy was checked. r²SCAN's anharmonic X–H stretches were on average 2.6% from 12 measured ones, some of them on free surfaces. That failed our check, as it did no better between like cases than predicting no change. Against 10 measured levels of dangling bonds at Si and SiC under SiO₂, HSE06 was 0.58 eV off on average (28% of the gap). That failed our check, as it did no better between like cases than predicting no change. On Si its +1/0 levels were on average 0.31 eV too low (28%), and its 0/−1 levels 0.13 eV too high (12%). On SiC those of a C adatom over a second-layer C, which may not be the measured centre, were 2.01 eV too high (62%). Against 46 measured levels of main-group defects in bulk crystals, placed in the middle of such stacks' channels, HSE06 gave a value for 43, and was 0.13 eV off on average (7% of the gap). That missed our marks, but beat predicting no change between like cases. Against 24 measured levels of transition metals placed likewise, HSE06 was 0.18 eV off on average (13% of the gap). That passed our check. Against 9 measured levels in insulators, which are less surely assigned, HSE06 gave a value for 7, and was 0.54 eV off on average (8% of the insulator's calculated gap), mostly too low. That missed our marks, but beat predicting no change between like cases. Against 36 measured valence offsets at insulators, HSE06 was 0.73 eV off on average (36% of their size), mostly too low. That missed our marks, but beat predicting no change between like cases. HSE06's isotropic hyperfine couplings were a median of 22% from 9 measured ones. That missed our marks, but beat predicting no change between like cases."], "members": [{"member": "2 F", "note": "At mid-gap HSE06 has the charge +2 when bare, and 0 with the passivant. Bare: In HSE06's charge +2 and 0 the atoms that have moved or rebonded reach nearly or right across the cell, so that form may need its own periodic images. Bare: In HSE06 these atoms have left their sites in the clean stack, by up to 1.8 Å: in charge +2 and +1, Zn51 and O114; in charge 0, Ga33, Zn51 and O114. The energies and levels of such a charge include that rearrangement. "}, {"member": "2 H", "note": "At mid-gap HSE06 has the charge +2 when bare, and +4 with the passivant. In HSE06's charge +4 the passivant has left the vacancy's neighbours, and bonds only to O114 and O85. That charge's energies and levels are those of the open vacancy with the passivant beside it. In HSE06's charge +3 the passivant has left the vacancy's neighbours, and bonds only to O85 and O251. The stack's own O114 lies within 1.2 Å of the vacant site, so that charge's energies and levels aren't those of an open vacancy. In HSE06's charge +2 the added atoms are a molecule, H₂, with no bond to the stack. So they don't passivate it, and their binding energy is that molecule's own bond, less the cost of its place there. In HSE06's charge 0 the added atoms are a molecule, H₂, with no bond to the stack. So they don't passivate it, and their binding energy is that molecule's own bond, less the cost of its place there. This site's other passivants may count from the higher form, so their energies needn't compare with these. Bare: In HSE06 these atoms have left their sites in the clean stack, by up to 3.3 Å: in charge +2, Zn42, Zn51, Zn60 and O114; in charge +1, Zn51 and O114; in charge 0, Ga33, Zn51 and O114. The energies and levels of such a charge include that rearrangement. Bare: In HSE06's charge +2 the stack has rebonded well beyond the defect, and an atom over 5 Å away has moved by over 1 Å. Its energy and levels include that rearrangement. With the passivant: In HSE06 these atoms have left their sites in the clean stack, by up to 3.4 Å: in charge +4, Zn42, Zn60 and O114; in charge +3, Zn42, Zn51 and O114; in charge +2, Zn42, Zn51, Zn60 and O114; in charge +1, O114; in charge 0, Ga33, Zn51 and O114. The energies and levels of such a charge include that rearrangement. With the passivant: In HSE06's charge +4, +3 and +2 the stack has rebonded well beyond the defect, and an atom over 5 Å away has moved by over 1 Å. Its energy and levels include that rearrangement."}, {"member": "F", "note": "At mid-gap HSE06 has the charge +2 when bare, and +1 with the passivant. Bare: In HSE06's charge +2 and 0 the atoms that have moved or rebonded reach nearly or right across the cell, so that form may need its own periodic images. Bare: In HSE06 these atoms have left their sites in the clean stack, by up to 1.8 Å: in charge +2 and +1, Zn51 and O114; in charge 0, Ga33, Zn51 and O114. The energies and levels of such a charge include that rearrangement. With the passivant: In HSE06 these atoms have left their sites in the clean stack, by up to 1.6 Å: in charge +1, Zn42. The energies and levels of such a charge include that rearrangement. With the passivant: In HSE06's charge +1 the stack has rebonded well beyond the defect, and an atom over 5 Å away has moved by over 1 Å. Its energy and levels include that rearrangement."}, {"member": "H", "note": "At mid-gap HSE06 has the charge +2 when bare, and +3 with the passivant. Bare: In HSE06's charge +2 and 0 the atoms that have moved or rebonded reach nearly or right across the cell, so that form may need its own periodic images. In HSE06's charge +3 the passivant has left the vacancy's neighbours, and bonds only to O136. The stack's own O114 lies within 1.2 Å of the vacant site, so that charge's energies and levels aren't those of an open vacancy. In HSE06's charge +2 the passivant has left the vacancy's neighbours, and bonds only to O114. That charge's energies and levels are those of the open vacancy with the passivant beside it. In HSE06's charge +1 the passivant has left the vacancy's neighbours, and bonds only to O114. That charge's energies and levels are those of the open vacancy with the passivant beside it. Bare: In HSE06 these atoms have left their sites in the clean stack, by up to 1.8 Å: in charge +2 and +1, Zn51 and O114; in charge 0, Ga33, Zn51 and O114. The energies and levels of such a charge include that rearrangement. With the passivant: In HSE06 these atoms have left their sites in the clean stack, by up to 2.1 Å: in charge +3, Zn51 and O114; in charge +2 and +1, Ga33, Zn51 and O114. The energies and levels of such a charge include that rearrangement. With the passivant: In charge +2 the atoms ended in different forms in HSE06 and r²SCAN, so part of their difference is one of structure. With the passivant: In HSE06's charge +3 the stack has rebonded well beyond the defect, and an atom over 5 Å away has moved by over 1 Å. Its energy and levels include that rearrangement."}, {"member": "N", "note": "At mid-gap HSE06 has the charge +2 when bare, and +5 with the passivant. Bare: In HSE06's charge +2 and 0 the atoms that have moved or rebonded reach nearly or right across the cell, so that form may need its own periodic images. In HSE06's charge +5 the passivant has left the vacancy's neighbours, and bonds only to O114 and O229. That charge's energies and levels are those of the open vacancy with the passivant beside it. In HSE06's charge +4 the passivant has left the vacancy's neighbours, and bonds only to O114. The vacancy has itself moved or spread, so that charge's energies and levels include a rearrangement, which the bare defect's may lack. In HSE06's charge +3 the passivated vacancy has moved or spread, by the test that the bare one has. Such a charge's energies and levels include that rearrangement. Bare: In HSE06 these atoms have left their sites in the clean stack, by up to 1.8 Å: in charge +2 and +1, Zn51 and O114; in charge 0, Ga33, Zn51 and O114. The energies and levels of such a charge include that rearrangement. With the passivant: In r²SCAN charge +3 lies 0.17 eV lower, by its relaxation alone, once the defect has moved to a site nearby, which isn't counted here. With the passivant: In HSE06 these atoms have left their sites in the clean stack, by up to 3.3 Å: in charge +5, Zn42, Zn51, O114, Hf161 and O257; in charge +4, Zn42, O114 and Hf161; in charge +3 and +2, Zn42, Zn51, Zn60, O114, Hf161 and O257; in charge +1, Zn51 and O114. The energies and levels of such a charge include that rearrangement. With the passivant: In HSE06's charge +5, +4, +3 and +2 the stack has rebonded well beyond the defect, and an atom over 5 Å away has moved by over 1 Å. Its energy and levels include that rearrangement. "}]}, {"quantity": "the level +4/+3 with the passivant, in eV over the valence edge of amorphous InGa₃Zn₂O₈", "methods_and_checks": ["Plane-wave PAW DFT, with waves that fade out about a cutoff of 510 eV and end at 561, the one k-point (¼, ¼, ¼) and 0.01 eV of Gaussian smearing. The meta-GGA r²SCAN and the screened hybrid HSE06 each relaxed all the atoms, at a fixed lattice. The learned potential PET-MAD proposed the forms. Each defect is in its lowest held charge, and a group such as OH is whole unless a note says otherwise. A layer's band edges are calculated apart, in the same functional on a k-mesh, and lined up by the potential at its inner atoms. They are the bulk material's, and lack a thin layer's confinement, though a monolayer's are those of the lone sheet. A crystal's have r²SCAN's shift from spin–orbit coupling, which nothing else has, and a glass's lie in the tails of its bands. Against 10 measured activation energies of H₂'s reaction with dangling bonds and of the H's loss, with zero-point terms, HSE06 was 0.35 eV off on average (16% of their size). That missed our marks, but beat predicting no change between like cases. The others' mean misses were: HISS 0.36 eV (17%), r²SCAN 0.39 eV (18%). At the Si and Ge of a channel, its barriers counted from H₂ in the gas were on average 0.33 eV too low (21%), and its energies to free an H atom 0.48 eV too high (18%). Some of the measured barriers count from H₂ dissolved in the oxide, which could move that first error by 0.1 eV (6%) either way. Those are all in Si, SiGe, SiC or SiO₂, and no other material's, passivant's or step's energy was checked. r²SCAN's anharmonic X–H stretches were on average 2.6% from 12 measured ones, some of them on free surfaces. That failed our check, as it did no better between like cases than predicting no change. Against 10 measured levels of dangling bonds at Si and SiC under SiO₂, HSE06 was 0.58 eV off on average (28% of the gap). That failed our check, as it did no better between like cases than predicting no change. On Si its +1/0 levels were on average 0.31 eV too low (28%), and its 0/−1 levels 0.13 eV too high (12%). On SiC those of a C adatom over a second-layer C, which may not be the measured centre, were 2.01 eV too high (62%). Against 46 measured levels of main-group defects in bulk crystals, placed in the middle of such stacks' channels, HSE06 gave a value for 43, and was 0.13 eV off on average (7% of the gap). That missed our marks, but beat predicting no change between like cases. Against 24 measured levels of transition metals placed likewise, HSE06 was 0.18 eV off on average (13% of the gap). That passed our check. Against 9 measured levels in insulators, which are less surely assigned, HSE06 gave a value for 7, and was 0.54 eV off on average (8% of the insulator's calculated gap), mostly too low. That missed our marks, but beat predicting no change between like cases. Against 36 measured valence offsets at insulators, HSE06 was 0.73 eV off on average (36% of their size), mostly too low. That missed our marks, but beat predicting no change between like cases. HSE06's isotropic hyperfine couplings were a median of 22% from 9 measured ones. That missed our marks, but beat predicting no change between like cases."], "members": [{"member": "2 H", "note": "In HSE06 these two charges are never the lowest together. In HSE06's charge +4 the passivant has left the vacancy's neighbours, and bonds only to O114 and O85. That charge's energies and levels are those of the open vacancy with the passivant beside it. In HSE06's charge +3 the passivant has left the vacancy's neighbours, and bonds only to O85 and O251. The stack's own O114 lies within 1.2 Å of the vacant site, so that charge's energies and levels aren't those of an open vacancy. In HSE06's charge +2 the added atoms are a molecule, H₂, with no bond to the stack. So they don't passivate it, and their binding energy is that molecule's own bond, less the cost of its place there. In HSE06's charge 0 the added atoms are a molecule, H₂, with no bond to the stack. So they don't passivate it, and their binding energy is that molecule's own bond, less the cost of its place there. This site's other passivants may count from the higher form, so their energies needn't compare with these. Bare: In HSE06 these atoms have left their sites in the clean stack, by up to 3.3 Å: in charge +2, Zn42, Zn51, Zn60 and O114; in charge +1, Zn51 and O114; in charge 0, Ga33, Zn51 and O114. The energies and levels of such a charge include that rearrangement. Bare: In HSE06's charge +2 the stack has rebonded well beyond the defect, and an atom over 5 Å away has moved by over 1 Å. Its energy and levels include that rearrangement. With the passivant: In HSE06 these atoms have left their sites in the clean stack, by up to 3.4 Å: in charge +4, Zn42, Zn60 and O114; in charge +3, Zn42, Zn51 and O114; in charge +2, Zn42, Zn51, Zn60 and O114; in charge +1, O114; in charge 0, Ga33, Zn51 and O114. The energies and levels of such a charge include that rearrangement. With the passivant: In HSE06's charge +4, +3 and +2 the stack has rebonded well beyond the defect, and an atom over 5 Å away has moved by over 1 Å. Its energy and levels include that rearrangement."}, {"member": "N", "note": "In HSE06 these two charges are never the lowest together. In HSE06's charge +5 the passivant has left the vacancy's neighbours, and bonds only to O114 and O229. That charge's energies and levels are those of the open vacancy with the passivant beside it. In HSE06's charge +4 the passivant has left the vacancy's neighbours, and bonds only to O114. The vacancy has itself moved or spread, so that charge's energies and levels include a rearrangement, which the bare defect's may lack. In HSE06's charge +3 the passivated vacancy has moved or spread, by the test that the bare one has. Such a charge's energies and levels include that rearrangement. Bare: In HSE06 these atoms have left their sites in the clean stack, by up to 1.8 Å: in charge +2 and +1, Zn51 and O114; in charge 0, Ga33, Zn51 and O114. The energies and levels of such a charge include that rearrangement. With the passivant: In r²SCAN charge +3 lies 0.17 eV lower, by its relaxation alone, once the defect has moved to a site nearby, which isn't counted here. With the passivant: In HSE06 these atoms have left their sites in the clean stack, by up to 3.3 Å: in charge +5, Zn42, Zn51, O114, Hf161 and O257; in charge +4, Zn42, O114 and Hf161; in charge +3 and +2, Zn42, Zn51, Zn60, O114, Hf161 and O257; in charge +1, Zn51 and O114. The energies and levels of such a charge include that rearrangement. With the passivant: In HSE06's charge +5, +4, +3 and +2 the stack has rebonded well beyond the defect, and an atom over 5 Å away has moved by over 1 Å. Its energy and levels include that rearrangement. ", "HSE06": 2.39, "HISS": 2.83, "TASK": 1.86, "r²SCAN": 1.44}]}, {"quantity": "the level +3/+2 with the passivant, in eV over the valence edge of amorphous InGa₃Zn₂O₈", "methods_and_checks": ["Plane-wave PAW DFT, with waves that fade out about a cutoff of 510 eV and end at 561, the one k-point (¼, ¼, ¼) and 0.01 eV of Gaussian smearing. The meta-GGA r²SCAN and the screened hybrid HSE06 each relaxed all the atoms, at a fixed lattice. The learned potential PET-MAD proposed the forms. Each defect is in its lowest held charge, and a group such as OH is whole unless a note says otherwise. A layer's band edges are calculated apart, in the same functional on a k-mesh, and lined up by the potential at its inner atoms. They are the bulk material's, and lack a thin layer's confinement, though a monolayer's are those of the lone sheet. A crystal's have r²SCAN's shift from spin–orbit coupling, which nothing else has, and a glass's lie in the tails of its bands. Against 10 measured activation energies of H₂'s reaction with dangling bonds and of the H's loss, with zero-point terms, HSE06 was 0.35 eV off on average (16% of their size). That missed our marks, but beat predicting no change between like cases. The others' mean misses were: HISS 0.36 eV (17%), r²SCAN 0.39 eV (18%). At the Si and Ge of a channel, its barriers counted from H₂ in the gas were on average 0.33 eV too low (21%), and its energies to free an H atom 0.48 eV too high (18%). Some of the measured barriers count from H₂ dissolved in the oxide, which could move that first error by 0.1 eV (6%) either way. Those are all in Si, SiGe, SiC or SiO₂, and no other material's, passivant's or step's energy was checked. r²SCAN's anharmonic X–H stretches were on average 2.6% from 12 measured ones, some of them on free surfaces. That failed our check, as it did no better between like cases than predicting no change. Against 10 measured levels of dangling bonds at Si and SiC under SiO₂, HSE06 was 0.58 eV off on average (28% of the gap). That failed our check, as it did no better between like cases than predicting no change. On Si its +1/0 levels were on average 0.31 eV too low (28%), and its 0/−1 levels 0.13 eV too high (12%). On SiC those of a C adatom over a second-layer C, which may not be the measured centre, were 2.01 eV too high (62%). Against 46 measured levels of main-group defects in bulk crystals, placed in the middle of such stacks' channels, HSE06 gave a value for 43, and was 0.13 eV off on average (7% of the gap). That missed our marks, but beat predicting no change between like cases. Against 24 measured levels of transition metals placed likewise, HSE06 was 0.18 eV off on average (13% of the gap). That passed our check. Against 9 measured levels in insulators, which are less surely assigned, HSE06 gave a value for 7, and was 0.54 eV off on average (8% of the insulator's calculated gap), mostly too low. That missed our marks, but beat predicting no change between like cases. Against 36 measured valence offsets at insulators, HSE06 was 0.73 eV off on average (36% of their size), mostly too low. That missed our marks, but beat predicting no change between like cases. HSE06's isotropic hyperfine couplings were a median of 22% from 9 measured ones. That missed our marks, but beat predicting no change between like cases."], "members": [{"member": "2 H", "note": "In HSE06 these two charges are never the lowest together. In HSE06's charge +4 the passivant has left the vacancy's neighbours, and bonds only to O114 and O85. That charge's energies and levels are those of the open vacancy with the passivant beside it. In HSE06's charge +3 the passivant has left the vacancy's neighbours, and bonds only to O85 and O251. The stack's own O114 lies within 1.2 Å of the vacant site, so that charge's energies and levels aren't those of an open vacancy. In HSE06's charge +2 the added atoms are a molecule, H₂, with no bond to the stack. So they don't passivate it, and their binding energy is that molecule's own bond, less the cost of its place there. In HSE06's charge 0 the added atoms are a molecule, H₂, with no bond to the stack. So they don't passivate it, and their binding energy is that molecule's own bond, less the cost of its place there. This site's other passivants may count from the higher form, so their energies needn't compare with these. Bare: In HSE06 these atoms have left their sites in the clean stack, by up to 3.3 Å: in charge +2, Zn42, Zn51, Zn60 and O114; in charge +1, Zn51 and O114; in charge 0, Ga33, Zn51 and O114. The energies and levels of such a charge include that rearrangement. Bare: In HSE06's charge +2 the stack has rebonded well beyond the defect, and an atom over 5 Å away has moved by over 1 Å. Its energy and levels include that rearrangement. With the passivant: In HSE06 these atoms have left their sites in the clean stack, by up to 3.4 Å: in charge +4, Zn42, Zn60 and O114; in charge +3, Zn42, Zn51 and O114; in charge +2, Zn42, Zn51, Zn60 and O114; in charge +1, O114; in charge 0, Ga33, Zn51 and O114. The energies and levels of such a charge include that rearrangement. With the passivant: In HSE06's charge +4, +3 and +2 the stack has rebonded well beyond the defect, and an atom over 5 Å away has moved by over 1 Å. Its energy and levels include that rearrangement.", "TASK": -0.5, "r²SCAN": 0.01}, {"member": "H", "note": "In HSE06 these two charges are never the lowest together. In HSE06's charge +3 the passivant has left the vacancy's neighbours, and bonds only to O136. The stack's own O114 lies within 1.2 Å of the vacant site, so that charge's energies and levels aren't those of an open vacancy. In HSE06's charge +2 the passivant has left the vacancy's neighbours, and bonds only to O114. That charge's energies and levels are those of the open vacancy with the passivant beside it. In HSE06's charge +1 the passivant has left the vacancy's neighbours, and bonds only to O114. That charge's energies and levels are those of the open vacancy with the passivant beside it. Bare: In HSE06 these atoms have left their sites in the clean stack, by up to 1.8 Å: in charge +2 and +1, Zn51 and O114; in charge 0, Ga33, Zn51 and O114. The energies and levels of such a charge include that rearrangement. With the passivant: In HSE06 these atoms have left their sites in the clean stack, by up to 2.1 Å: in charge +3, Zn51 and O114; in charge +2 and +1, Ga33, Zn51 and O114. The energies and levels of such a charge include that rearrangement. With the passivant: In charge +2 the atoms ended in different forms in HSE06 and r²SCAN, so part of their difference is one of structure. With the passivant: In HSE06's charge +3 the stack has rebonded well beyond the defect, and an atom over 5 Å away has moved by over 1 Å. Its energy and levels include that rearrangement."}, {"member": "N", "note": "In HSE06 these two charges are never the lowest together. In HSE06's charge +5 the passivant has left the vacancy's neighbours, and bonds only to O114 and O229. That charge's energies and levels are those of the open vacancy with the passivant beside it. In HSE06's charge +4 the passivant has left the vacancy's neighbours, and bonds only to O114. The vacancy has itself moved or spread, so that charge's energies and levels include a rearrangement, which the bare defect's may lack. In HSE06's charge +3 the passivated vacancy has moved or spread, by the test that the bare one has. Such a charge's energies and levels include that rearrangement. Bare: In HSE06 these atoms have left their sites in the clean stack, by up to 1.8 Å: in charge +2 and +1, Zn51 and O114; in charge 0, Ga33, Zn51 and O114. The energies and levels of such a charge include that rearrangement. With the passivant: In r²SCAN charge +3 lies 0.17 eV lower, by its relaxation alone, once the defect has moved to a site nearby, which isn't counted here. With the passivant: In HSE06 these atoms have left their sites in the clean stack, by up to 3.3 Å: in charge +5, Zn42, Zn51, O114, Hf161 and O257; in charge +4, Zn42, O114 and Hf161; in charge +3 and +2, Zn42, Zn51, Zn60, O114, Hf161 and O257; in charge +1, Zn51 and O114. The energies and levels of such a charge include that rearrangement. With the passivant: In HSE06's charge +5, +4, +3 and +2 the stack has rebonded well beyond the defect, and an atom over 5 Å away has moved by over 1 Å. Its energy and levels include that rearrangement. ", "HSE06": 2.53, "HISS": 2.87, "TASK": 2.29, "r²SCAN": 1.65}]}, {"quantity": "the level +2/+1 with the passivant, in eV over the valence edge of amorphous InGa₃Zn₂O₈", "methods_and_checks": ["Plane-wave PAW DFT, with waves that fade out about a cutoff of 510 eV and end at 561, the one k-point (¼, ¼, ¼) and 0.01 eV of Gaussian smearing. The meta-GGA r²SCAN and the screened hybrid HSE06 each relaxed all the atoms, at a fixed lattice. The learned potential PET-MAD proposed the forms. Each defect is in its lowest held charge, and a group such as OH is whole unless a note says otherwise. A layer's band edges are calculated apart, in the same functional on a k-mesh, and lined up by the potential at its inner atoms. They are the bulk material's, and lack a thin layer's confinement, though a monolayer's are those of the lone sheet. A crystal's have r²SCAN's shift from spin–orbit coupling, which nothing else has, and a glass's lie in the tails of its bands. Against 10 measured activation energies of H₂'s reaction with dangling bonds and of the H's loss, with zero-point terms, HSE06 was 0.35 eV off on average (16% of their size). That missed our marks, but beat predicting no change between like cases. The others' mean misses were: HISS 0.36 eV (17%), r²SCAN 0.39 eV (18%). At the Si and Ge of a channel, its barriers counted from H₂ in the gas were on average 0.33 eV too low (21%), and its energies to free an H atom 0.48 eV too high (18%). Some of the measured barriers count from H₂ dissolved in the oxide, which could move that first error by 0.1 eV (6%) either way. Those are all in Si, SiGe, SiC or SiO₂, and no other material's, passivant's or step's energy was checked. r²SCAN's anharmonic X–H stretches were on average 2.6% from 12 measured ones, some of them on free surfaces. That failed our check, as it did no better between like cases than predicting no change. Against 10 measured levels of dangling bonds at Si and SiC under SiO₂, HSE06 was 0.58 eV off on average (28% of the gap). That failed our check, as it did no better between like cases than predicting no change. On Si its +1/0 levels were on average 0.31 eV too low (28%), and its 0/−1 levels 0.13 eV too high (12%). On SiC those of a C adatom over a second-layer C, which may not be the measured centre, were 2.01 eV too high (62%). Against 46 measured levels of main-group defects in bulk crystals, placed in the middle of such stacks' channels, HSE06 gave a value for 43, and was 0.13 eV off on average (7% of the gap). That missed our marks, but beat predicting no change between like cases. Against 24 measured levels of transition metals placed likewise, HSE06 was 0.18 eV off on average (13% of the gap). That passed our check. Against 9 measured levels in insulators, which are less surely assigned, HSE06 gave a value for 7, and was 0.54 eV off on average (8% of the insulator's calculated gap), mostly too low. That missed our marks, but beat predicting no change between like cases. Against 36 measured valence offsets at insulators, HSE06 was 0.73 eV off on average (36% of their size), mostly too low. That missed our marks, but beat predicting no change between like cases. HSE06's isotropic hyperfine couplings were a median of 22% from 9 measured ones. That missed our marks, but beat predicting no change between like cases."], "members": [{"member": "2 H", "note": "In HSE06 these two charges are never the lowest together. In HSE06's charge +4 the passivant has left the vacancy's neighbours, and bonds only to O114 and O85. That charge's energies and levels are those of the open vacancy with the passivant beside it. In HSE06's charge +3 the passivant has left the vacancy's neighbours, and bonds only to O85 and O251. The stack's own O114 lies within 1.2 Å of the vacant site, so that charge's energies and levels aren't those of an open vacancy. In HSE06's charge +2 the added atoms are a molecule, H₂, with no bond to the stack. So they don't passivate it, and their binding energy is that molecule's own bond, less the cost of its place there. In HSE06's charge 0 the added atoms are a molecule, H₂, with no bond to the stack. So they don't passivate it, and their binding energy is that molecule's own bond, less the cost of its place there. This site's other passivants may count from the higher form, so their energies needn't compare with these. Bare: In HSE06 these atoms have left their sites in the clean stack, by up to 3.3 Å: in charge +2, Zn42, Zn51, Zn60 and O114; in charge +1, Zn51 and O114; in charge 0, Ga33, Zn51 and O114. The energies and levels of such a charge include that rearrangement. Bare: In HSE06's charge +2 the stack has rebonded well beyond the defect, and an atom over 5 Å away has moved by over 1 Å. Its energy and levels include that rearrangement. With the passivant: In HSE06 these atoms have left their sites in the clean stack, by up to 3.4 Å: in charge +4, Zn42, Zn60 and O114; in charge +3, Zn42, Zn51 and O114; in charge +2, Zn42, Zn51, Zn60 and O114; in charge +1, O114; in charge 0, Ga33, Zn51 and O114. The energies and levels of such a charge include that rearrangement. With the passivant: In HSE06's charge +4, +3 and +2 the stack has rebonded well beyond the defect, and an atom over 5 Å away has moved by over 1 Å. Its energy and levels include that rearrangement.", "HSE06": 5.68, "HISS": 6.61, "TASK": 5.69}, {"member": "H", "note": "In HSE06 these two charges are never the lowest together. In HSE06's charge +3 the passivant has left the vacancy's neighbours, and bonds only to O136. The stack's own O114 lies within 1.2 Å of the vacant site, so that charge's energies and levels aren't those of an open vacancy. In HSE06's charge +2 the passivant has left the vacancy's neighbours, and bonds only to O114. That charge's energies and levels are those of the open vacancy with the passivant beside it. In HSE06's charge +1 the passivant has left the vacancy's neighbours, and bonds only to O114. That charge's energies and levels are those of the open vacancy with the passivant beside it. Bare: In HSE06 these atoms have left their sites in the clean stack, by up to 1.8 Å: in charge +2 and +1, Zn51 and O114; in charge 0, Ga33, Zn51 and O114. The energies and levels of such a charge include that rearrangement. With the passivant: In HSE06 these atoms have left their sites in the clean stack, by up to 2.1 Å: in charge +3, Zn51 and O114; in charge +2 and +1, Ga33, Zn51 and O114. The energies and levels of such a charge include that rearrangement. With the passivant: In charge +2 the atoms ended in different forms in HSE06 and r²SCAN, so part of their difference is one of structure. With the passivant: In HSE06's charge +3 the stack has rebonded well beyond the defect, and an atom over 5 Å away has moved by over 1 Å. Its energy and levels include that rearrangement.", "HSE06": 1.8, "HISS": 2.3, "TASK": 1.12}, {"member": "N", "note": "In HSE06 these two charges are never the lowest together. In HSE06's charge +5 the passivant has left the vacancy's neighbours, and bonds only to O114 and O229. That charge's energies and levels are those of the open vacancy with the passivant beside it. In HSE06's charge +4 the passivant has left the vacancy's neighbours, and bonds only to O114. The vacancy has itself moved or spread, so that charge's energies and levels include a rearrangement, which the bare defect's may lack. In HSE06's charge +3 the passivated vacancy has moved or spread, by the test that the bare one has. Such a charge's energies and levels include that rearrangement. Bare: In HSE06 these atoms have left their sites in the clean stack, by up to 1.8 Å: in charge +2 and +1, Zn51 and O114; in charge 0, Ga33, Zn51 and O114. The energies and levels of such a charge include that rearrangement. With the passivant: In r²SCAN charge +3 lies 0.17 eV lower, by its relaxation alone, once the defect has moved to a site nearby, which isn't counted here. With the passivant: In HSE06 these atoms have left their sites in the clean stack, by up to 3.3 Å: in charge +5, Zn42, Zn51, O114, Hf161 and O257; in charge +4, Zn42, O114 and Hf161; in charge +3 and +2, Zn42, Zn51, Zn60, O114, Hf161 and O257; in charge +1, Zn51 and O114. The energies and levels of such a charge include that rearrangement. With the passivant: In HSE06's charge +5, +4, +3 and +2 the stack has rebonded well beyond the defect, and an atom over 5 Å away has moved by over 1 Å. Its energy and levels include that rearrangement. "}]}, {"quantity": "the level +1/0 with the passivant, in eV over the valence edge of amorphous InGa₃Zn₂O₈", "methods_and_checks": ["Plane-wave PAW DFT, with waves that fade out about a cutoff of 510 eV and end at 561, the one k-point (¼, ¼, ¼) and 0.01 eV of Gaussian smearing. The meta-GGA r²SCAN and the screened hybrid HSE06 each relaxed all the atoms, at a fixed lattice. The learned potential PET-MAD proposed the forms. Each defect is in its lowest held charge, and a group such as OH is whole unless a note says otherwise. A layer's band edges are calculated apart, in the same functional on a k-mesh, and lined up by the potential at its inner atoms. They are the bulk material's, and lack a thin layer's confinement, though a monolayer's are those of the lone sheet. A crystal's have r²SCAN's shift from spin–orbit coupling, which nothing else has, and a glass's lie in the tails of its bands. Against 10 measured activation energies of H₂'s reaction with dangling bonds and of the H's loss, with zero-point terms, HSE06 was 0.35 eV off on average (16% of their size). That missed our marks, but beat predicting no change between like cases. The others' mean misses were: HISS 0.36 eV (17%), r²SCAN 0.39 eV (18%). At the Si and Ge of a channel, its barriers counted from H₂ in the gas were on average 0.33 eV too low (21%), and its energies to free an H atom 0.48 eV too high (18%). Some of the measured barriers count from H₂ dissolved in the oxide, which could move that first error by 0.1 eV (6%) either way. Those are all in Si, SiGe, SiC or SiO₂, and no other material's, passivant's or step's energy was checked. r²SCAN's anharmonic X–H stretches were on average 2.6% from 12 measured ones, some of them on free surfaces. That failed our check, as it did no better between like cases than predicting no change. Against 10 measured levels of dangling bonds at Si and SiC under SiO₂, HSE06 was 0.58 eV off on average (28% of the gap). That failed our check, as it did no better between like cases than predicting no change. On Si its +1/0 levels were on average 0.31 eV too low (28%), and its 0/−1 levels 0.13 eV too high (12%). On SiC those of a C adatom over a second-layer C, which may not be the measured centre, were 2.01 eV too high (62%). Against 46 measured levels of main-group defects in bulk crystals, placed in the middle of such stacks' channels, HSE06 gave a value for 43, and was 0.13 eV off on average (7% of the gap). That missed our marks, but beat predicting no change between like cases. Against 24 measured levels of transition metals placed likewise, HSE06 was 0.18 eV off on average (13% of the gap). That passed our check. Against 9 measured levels in insulators, which are less surely assigned, HSE06 gave a value for 7, and was 0.54 eV off on average (8% of the insulator's calculated gap), mostly too low. That missed our marks, but beat predicting no change between like cases. Against 36 measured valence offsets at insulators, HSE06 was 0.73 eV off on average (36% of their size), mostly too low. That missed our marks, but beat predicting no change between like cases. HSE06's isotropic hyperfine couplings were a median of 22% from 9 measured ones. That missed our marks, but beat predicting no change between like cases."], "members": [{"member": "2 H", "note": "In HSE06 these two charges are never the lowest together. In HSE06's charge +4 the passivant has left the vacancy's neighbours, and bonds only to O114 and O85. That charge's energies and levels are those of the open vacancy with the passivant beside it. In HSE06's charge +3 the passivant has left the vacancy's neighbours, and bonds only to O85 and O251. The stack's own O114 lies within 1.2 Å of the vacant site, so that charge's energies and levels aren't those of an open vacancy. In HSE06's charge +2 the added atoms are a molecule, H₂, with no bond to the stack. So they don't passivate it, and their binding energy is that molecule's own bond, less the cost of its place there. In HSE06's charge 0 the added atoms are a molecule, H₂, with no bond to the stack. So they don't passivate it, and their binding energy is that molecule's own bond, less the cost of its place there. This site's other passivants may count from the higher form, so their energies needn't compare with these. Bare: In HSE06 these atoms have left their sites in the clean stack, by up to 3.3 Å: in charge +2, Zn42, Zn51, Zn60 and O114; in charge +1, Zn51 and O114; in charge 0, Ga33, Zn51 and O114. The energies and levels of such a charge include that rearrangement. Bare: In HSE06's charge +2 the stack has rebonded well beyond the defect, and an atom over 5 Å away has moved by over 1 Å. Its energy and levels include that rearrangement. With the passivant: In HSE06 these atoms have left their sites in the clean stack, by up to 3.4 Å: in charge +4, Zn42, Zn60 and O114; in charge +3, Zn42, Zn51 and O114; in charge +2, Zn42, Zn51, Zn60 and O114; in charge +1, O114; in charge 0, Ga33, Zn51 and O114. The energies and levels of such a charge include that rearrangement. With the passivant: In HSE06's charge +4, +3 and +2 the stack has rebonded well beyond the defect, and an atom over 5 Å away has moved by over 1 Å. Its energy and levels include that rearrangement.", "HSE06": 2.39, "HISS": 2.72, "TASK": 1.95, "r²SCAN": 1.63}, {"member": "N", "note": "In HSE06 these two charges are never the lowest together. In HSE06's charge +5 the passivant has left the vacancy's neighbours, and bonds only to O114 and O229. That charge's energies and levels are those of the open vacancy with the passivant beside it. In HSE06's charge +4 the passivant has left the vacancy's neighbours, and bonds only to O114. The vacancy has itself moved or spread, so that charge's energies and levels include a rearrangement, which the bare defect's may lack. In HSE06's charge +3 the passivated vacancy has moved or spread, by the test that the bare one has. Such a charge's energies and levels include that rearrangement. Bare: In HSE06 these atoms have left their sites in the clean stack, by up to 1.8 Å: in charge +2 and +1, Zn51 and O114; in charge 0, Ga33, Zn51 and O114. The energies and levels of such a charge include that rearrangement. With the passivant: In r²SCAN charge +3 lies 0.17 eV lower, by its relaxation alone, once the defect has moved to a site nearby, which isn't counted here. With the passivant: In HSE06 these atoms have left their sites in the clean stack, by up to 3.3 Å: in charge +5, Zn42, Zn51, O114, Hf161 and O257; in charge +4, Zn42, O114 and Hf161; in charge +3 and +2, Zn42, Zn51, Zn60, O114, Hf161 and O257; in charge +1, Zn51 and O114. The energies and levels of such a charge include that rearrangement. With the passivant: In HSE06's charge +5, +4, +3 and +2 the stack has rebonded well beyond the defect, and an atom over 5 Å away has moved by over 1 Å. Its energy and levels include that rearrangement. ", "HSE06": 3.4, "HISS": 3.83, "TASK": 2.15, "r²SCAN": 2.31}], "agreement": {"margin": 0.05, "HISS against HSE06": {"on_each_member's_sign": {"agree": 2, "disagree": 0}, "on_each_pair's_order": {"agree": 1, "disagree": 0}, "mean_difference": 0.38, "mean_absolute_difference_as_percent_of_the_mean_size": 13.1, "mean_absolute_difference_in_changes_between_members_as_percent_of_their_mean_size": 9.9}, "TASK against HSE06": {"on_each_member's_sign": {"agree": 2, "disagree": 0}, "on_each_pair's_order": {"agree": 1, "disagree": 0}, "mean_difference": -0.845, "mean_absolute_difference_as_percent_of_the_mean_size": 29.2, "mean_absolute_difference_in_changes_between_members_as_percent_of_their_mean_size": 80.2}, "r²SCAN against HSE06": {"on_each_member's_sign": {"agree": 2, "disagree": 0}, "on_each_pair's_order": {"agree": 1, "disagree": 0}, "mean_difference": -0.925, "mean_absolute_difference_as_percent_of_the_mean_size": 32.0, "mean_absolute_difference_in_changes_between_members_as_percent_of_their_mean_size": 32.7}}}]}